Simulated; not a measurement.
{"material": "amorphous SiO₂/largely crystalline HfO₂ with an oxide layer of 50% Mo and 50% Yb", "family": "dipole layers between amorphous silica and largely crystalline hafnia", "design": {"dopant": "Yb", "codopant": "Mo", "share": 50}, "added_cations_1e14_per_cm2": {"Mo": 3.63, "Yb": 3.63}, "method": "Learned potentials made this structure. NEP89 quenched the two films, and PET-MAD relaxed them, and then, with every mass set to 25 u, melted the middle of the stack at 5000 K, held it at 3200 K for 4.5 ps, cooled it to 1400 K in 9 ps and then to 100 K, and relaxed it. r²SCAN in VASP at 420 eV (PAW, Γ point, dipole correction) then relaxed it for up to 12 steps, towards 0.12 eV/Å. Atoms tagged 0 stayed where the potentials put them, and those tagged 2 moved as one body. A threshold shift is the vacuum step of a blank, which is the same stack with a layer of HfO₂, less this stack's. The learned potential is poor for open 4f shells, so it melted Lu in place of Yb, and only the DFT relaxation tells the two apart. There Yb is trivalent, with its 4f electrons held in the core, so their levels are left out of the gap. Our DFT code has no PAW file of Eu, Gd or Yb with 4f in the core, so VASP calculated these cells. The undoped ones are our DFT code's.", "check_against_measurements": "This method missed its check: for six elements, differences between mean shifts were 0.32 V off, where 0.25 was allowed and predicting no change gives 0.44. That supports a large change's direction, and not its size. The other quantities are unchecked. No measured shift was compared for Mo. No measured shift was compared for Yb.", "limits": "There is no silicon channel, gate metal or fixed charge, and the layer was put at the interface by hand. The potentials have no explicit long-range electrostatics. PET-MAD's energies favour large dipoles more than r²SCAN's do, so it probably exaggerates differences between layers. The slab's free faces can set its gap. The melt's height is fixed by an assumed volume for each oxide, which the added thickness mostly repeats.", "note": "This is one small glass. Its step scatters from glass to glass by 0.6 to 1.2 V, depending on the layer, so only the mean of many is a prediction. A state's shares are of its weight inside VASP's PAW spheres, and another division would give other shares.", "zero_of_the_shifts": "The blank only adds HfO₂ to HfO₂, which should shift nothing, yet its vacuum step lies 0.26 ± 0.05 V from that of the stack with no layer, for an unknown cause. So the zero of these shifts is unsure by about that much, and those from the blank were mostly more negative than the measured ones. This layer's mean shift is negative from the blank and positive from the stack with no layer, so the calculation doesn't show which way it moves a threshold.", "threshold_shift_of_all_cells_V": {"mean": -0.118, "standard_error": 0.078, "cells": 128, "mean_from_the_stack_with_no_layer": 0.147}, "r2SCAN": {"vacuum_step_hafnia_less_silica_eV": 0.118, "slab_gap_eV": 2.115, "highest_filled_state_shares": {"O": 0.93, "Si": 0.0, "Hf": 0.04, "Mo": 0.01, "Yb": 0.02}, "lowest_empty_state_shares": {"O": 0.22, "Si": 0.0, "Hf": 0.06, "Mo": 0.69, "Yb": 0.03}, "threshold_shift_V": -0.572, "largest_force_left_eV_per_angstrom": 0.114, "dopants": {"Mo": {"effective_coordination_number": 4.07, "oxygen_bond_angstrom": 1.795, "share_of_its_oxygens_on_Si": 0.18, "share_of_its_oxygens_on_Hf": 0.53}, "Yb": {"effective_coordination_number": 5.79, "oxygen_bond_angstrom": 2.212, "share_of_its_oxygens_on_Si": 0.19, "share_of_its_oxygens_on_Hf": 0.76}}, "Si_O_Si_bridges": 43, "oxygens_on_one_Si": 10, "O_O_bonds": 0}, "structure_from_the_learned_potentials": {"cell_angstrom": [10.5, 10.5, 30.0], "elements": "O O Si Si Si O O O Si O O Si O O Si O Si O Si Si O O O O O Si O Si O O O O Si O Si Si O O Si O O O O Si O O O O O O Si O O Si O O O O O O Si O Si O Si Si O O O Si Si O O O O O O O Hf O O Hf O Hf O Hf Hf O Hf O Hf Hf O O Hf O O O Hf O O O O O O Hf O O Hf O O Hf O O Hf O Hf O Hf O Hf Hf Hf O Hf O Hf O O O Hf O O O O O O O O O Hf O O Hf Mo Yb Mo O O Mo O O O O O O Yb O Yb O O Mo Yb O O O O O O O", "tags": "11100011100110011011101000011110000000100010011110101111001111101011100022111121112122111221121122212221122111211111211112212211121212112211111211111111111111111111111111", "positions_angstrom": [[5.417, 8.831, 10.579], [2.743, 7.47, 14.722], [0.696, 6.26, 11.256], [5.177, 0.056, 6.913], [10.236, 8.836, 7.299], [8.065, 0.122, 8.612], [7.824, 4.424, 10.944], [2.996, 9.925, 9.798], [7.029, 9.744, 14.606], [1.141, 4.42, 7.692], [4.697, 5.555, 5.732], [10.498, 4.692, 13.552], [0.227, 0.704, 10.038], [2.021, 5.082, 5.328], [1.091, 3.98, 6.126], [1.528, 7.18, 12.32], [4.053, 2.079, 11.006], [6.965, 6.523, 6.876], [9.346, 10.282, 9.651], [4.713, 4.487, 9.473], [1.333, 6.202, 9.755], [5.476, 10.496, 8.476], [8.052, 7.059, 9.209], [4.266, 1.364, 6.514], [8.49, 2.088, 6.883], [3.159, 6.142, 5.858], [2.283, 10.496, 5.542], [4.665, 10.071, 9.872], [7.487, 2.582, 16.134], [4.874, 0.71, 11.004], [4.884, 5.527, 10.709], [9.384, 10.019, 6.503], [2.674, 8.983, 6.056], [4.204, 9.258, 6.634], [2.622, 1.268, 6.526], [8.585, 3.684, 6.539], [8.774, 4.814, 7.72], [2.877, 6.382, 7.445], [1.872, 0.672, 9.633], [6.706, 0.15, 6.307], [2.934, 7.616, 5.174], [1.292, 8.655, 6.888], [0.2, 8.193, 14.398], [8.154, 0.487, 7.034], [1.854, 2.555, 5.948], [8.631, 9.365, 10.79], [3.149, 4.468, 9.155], [1.927, 6.887, 19.008], [4.986, 3.032, 10.111], [9.471, 7.399, 7.106], [4.627, 5.709, 12.312], [7.084, 4.106, 5.949], [7.246, 7.415, 11.721], [9.748, 9.009, 15.416], [7.865, 2.934, 13.251], [4.701, 7.306, 12.537], [10.009, 3.853, 5.693], [5.543, 4.683, 8.096], [10.18, 2.006, 16.887], [9.764, 6.968, 11.129], [8.438, 7.714, 10.648], [5.967, 5.086, 13.08], [1.366, 7.198, 13.948], [2.164, 1.002, 8.086], [5.892, 8.275, 12.038], [2.068, 5.464, 8.509], [2.514, 1.866, 10.538], [7.755, 0.583, 14.19], [3.947, 2.593, 12.54], [8.352, 6.4, 7.738], [6.032, 5.204, 6.622], [10.206, 9.215, 8.879], [9.406, 3.308, 23.181], [1.9, 10.169, 22.562], [10.1, 1.64, 21.201], [10.069, 8.759, 17.012], [4.446, 8.496, 17.566], [9.547, 3.428, 19.715], [3.342, 8.569, 23.011], [10.341, 5.111, 21.46], [10.182, 0.191, 19.058], [1.153, 3.368, 17.061], [9.984, 8.652, 24.826], [5.961, 3.567, 22.072], [1.93, 1.574, 24.487], [3.111, 1.532, 22.824], [6.038, 9.707, 18.113], [5.067, 5.567, 22.007], [8.908, 1.928, 15.089], [4.159, 3.351, 22.977], [8.717, 1.39, 22.977], [0.73, 10.421, 20.836], [7.182, 7.948, 17.413], [6.841, 4.725, 23.722], [5.916, 10.406, 21.862], [2.2, 10.138, 19.276], [9.796, 7.002, 22.94], [7.243, 7.716, 24.752], [5.968, 6.589, 23.801], [9.608, 4.598, 17.349], [9.911, 10.144, 22.686], [1.535, 3.524, 22.688], [2.011, 8.62, 24.641], [6.88, 2.185, 23.028], [4.547, 6.638, 19.553], [0.657, 6.895, 24.401], [1.754, 6.784, 22.702], [4.869, 1.641, 21.21], [6.333, 6.546, 20.547], [2.462, 5.065, 20.917], [1.923, 5.0, 24.71], [3.701, 1.323, 19.367], [4.201, 3.322, 19.076], [2.47, 4.94, 16.926], [0.798, 0.193, 17.234], [4.821, 9.915, 19.91], [8.75, 5.212, 22.942], [4.805, 3.278, 15.275], [0.816, 3.443, 20.802], [7.836, 0.029, 18.27], [0.914, 6.741, 20.797], [3.054, 5.145, 23.002], [0.542, 3.357, 24.382], [4.986, 5.196, 17.21], [8.413, 8.512, 23.347], [9.926, 1.392, 24.669], [3.295, 8.382, 19.227], [7.422, 4.698, 21.073], [7.489, 5.543, 15.948], [7.41, 10.306, 23.345], [3.261, 5.101, 18.876], [9.947, 5.183, 24.722], [2.792, 8.207, 21.15], [5.427, 8.36, 22.564], [7.482, 6.931, 22.308], [10.479, 8.537, 20.535], [3.972, 6.736, 24.062], [4.338, 10.493, 23.249], [2.244, 9.752, 16.439], [6.024, 9.846, 15.891], [8.584, 1.518, 19.431], [7.602, 0.774, 20.939], [7.015, 8.371, 19.932], [0.718, 10.242, 24.275], [7.64, 4.517, 12.618], [8.97, 8.6, 18.872], [8.679, 4.772, 18.798], [7.013, 5.69, 18.678], [5.27, 7.069, 15.435], [6.348, 6.47, 16.762], [5.105, 1.048, 17.907], [3.465, 5.09, 13.2], [0.961, 5.667, 14.437], [0.532, 4.79, 11.988], [3.877, 0.643, 14.577], [2.164, 2.823, 15.086], [3.949, 9.077, 15.533], [8.225, 8.67, 14.961], [5.855, 3.003, 17.332], [1.418, 3.971, 18.963], [2.157, 1.777, 17.758], [3.666, 2.33, 14.331], [3.64, 5.558, 15.284], [6.107, 9.248, 13.318], [10.13, 0.102, 15.368], [7.43, 3.086, 18.759], [9.016, 5.44, 13.427], [9.452, 6.316, 19.411], [2.199, 1.702, 20.917], [10.272, 3.31, 14.305]]}, "structure_after_r2SCAN": {"cell_angstrom": [10.5, 10.5, 30.0], "elements": "O O Si Si Si O O O Si O O Si O O Si O Si O Si Si O O O O O Si O Si O O O O Si O Si Si O O Si O O O O Si O O O O O O Si O O Si O O O O O O Si O Si O Si Si O O O Si Si O O O O O O O Hf O O Hf O Hf O Hf Hf O Hf O Hf Hf O O Hf O O O Hf O O O O O O Hf O O Hf O O Hf O O Hf O Hf O Hf O Hf Hf Hf O Hf O Hf O O O Hf O O O O O O O O O Hf O O Hf Mo Yb Mo O O Mo O O O O O O Yb O Yb O O Mo Yb O O O O O O O", "tags": "11100011100110011011101000011110000000100010011110101111001111101011100022111121112122111221121122212221122111211111211112212211121212112211111211111111111111111111111111", "positions_angstrom": [[5.449, 8.774, 10.541], [3.022, 7.9, 14.451], [0.823, 6.419, 11.234], [5.177, 0.056, 6.913], [10.236, 8.836, 7.299], [8.065, 0.122, 8.612], [8.148, 4.733, 10.829], [3.009, 9.893, 9.774], [7.278, 10.043, 14.338], [1.141, 4.42, 7.692], [4.697, 5.555, 5.732], [10.665, 5.115, 13.69], [0.239, 0.711, 10.018], [2.021, 5.082, 5.328], [1.091, 3.98, 6.126], [1.746, 7.42, 12.131], [4.115, 2.044, 10.924], [6.965, 6.523, 6.876], [9.359, 10.308, 9.647], [4.712, 4.39, 9.429], [1.345, 6.25, 9.708], [5.476, 10.496, 8.476], [8.092, 7.086, 9.202], [4.266, 1.364, 6.514], [8.49, 2.088, 6.883], [3.159, 6.142, 5.858], [2.283, 10.496, 5.542], [4.681, 10.027, 9.867], [7.6, 2.848, 15.849], [4.885, 0.646, 11.02], [4.989, 5.352, 10.699], [9.384, 10.019, 6.503], [2.674, 8.983, 6.056], [4.204, 9.258, 6.634], [2.622, 1.268, 6.526], [8.585, 3.684, 6.539], [8.774, 4.814, 7.72], [2.877, 6.382, 7.445], [1.89, 0.654, 9.636], [6.706, 0.15, 6.307], [2.934, 7.616, 5.174], [1.292, 8.655, 6.888], [0.487, 8.73, 14.063], [8.154, 0.487, 7.034], [1.854, 2.555, 5.948], [8.628, 9.408, 10.782], [3.138, 4.483, 9.186], [2.224, 7.237, 18.72], [4.975, 2.857, 9.826], [9.471, 7.399, 7.106], [4.839, 5.606, 12.288], [7.084, 4.106, 5.949], [7.36, 7.397, 11.711], [10.01, 9.398, 15.181], [8.544, 3.193, 13.029], [4.912, 7.208, 12.51], [10.009, 3.853, 5.693], [5.543, 4.683, 8.096], [10.278, 2.3, 16.905], [9.891, 7.118, 11.098], [8.518, 7.757, 10.622], [6.204, 4.961, 12.973], [1.607, 7.642, 13.753], [2.164, 1.002, 8.086], [6.007, 8.276, 11.999], [2.068, 5.464, 8.509], [2.543, 1.816, 10.563], [7.973, 0.897, 13.894], [4.179, 2.839, 12.303], [8.352, 6.4, 7.738], [6.032, 5.204, 6.622], [10.206, 9.215, 8.879], [9.762, 3.648, 22.859], [2.256, 10.509, 22.24], [10.467, 1.953, 20.888], [10.338, 9.052, 16.742], [4.699, 8.912, 17.262], [9.786, 3.771, 19.531], [3.699, 8.909, 22.689], [10.692, 5.445, 21.181], [10.433, 0.416, 18.827], [1.243, 3.739, 16.794], [10.341, 8.992, 24.504], [6.321, 3.922, 21.799], [2.287, 1.914, 24.165], [3.468, 1.872, 22.502], [6.298, 10.132, 17.794], [5.408, 5.917, 21.709], [9.097, 2.228, 14.951], [4.516, 3.691, 22.655], [9.073, 1.73, 22.655], [1.059, 10.724, 20.55], [7.445, 8.32, 17.212], [7.197, 5.065, 23.4], [6.285, 10.744, 21.518], [2.465, 10.48, 18.91], [10.153, 7.342, 22.618], [7.599, 8.056, 24.43], [6.324, 6.929, 23.479], [9.864, 4.956, 17.212], [10.267, 10.484, 22.364], [1.892, 3.864, 22.366], [2.368, 8.96, 24.319], [7.254, 2.532, 22.699], [4.829, 7.044, 19.291], [1.013, 7.235, 24.079], [2.11, 7.124, 22.38], [5.193, 1.958, 20.897], [6.611, 6.96, 20.293], [2.797, 5.426, 20.616], [2.279, 5.34, 24.388], [3.977, 1.679, 19.084], [4.435, 3.669, 18.802], [2.64, 5.229, 16.675], [1.109, 0.564, 17.061], [5.097, 10.28, 19.575], [9.106, 5.552, 22.62], [4.916, 3.762, 15.204], [1.1, 3.745, 20.521], [8.104, 0.38, 17.952], [1.223, 7.068, 20.523], [3.41, 5.485, 22.68], [0.899, 3.697, 24.06], [5.13, 5.649, 17.038], [8.769, 8.852, 23.025], [10.283, 1.732, 24.347], [3.602, 8.72, 18.944], [7.752, 5.06, 20.757], [7.672, 5.83, 15.823], [7.766, 10.646, 23.023], [3.479, 5.446, 18.612], [10.303, 5.523, 24.4], [3.103, 8.605, 20.845], [5.783, 8.7, 22.242], [7.835, 7.264, 22.013], [10.814, 8.846, 20.268], [4.329, 7.076, 23.74], [4.694, 10.833, 22.927], [2.476, 10.205, 16.056], [6.306, 10.204, 15.636], [8.932, 1.863, 19.053], [7.946, 1.154, 20.595], [7.323, 8.798, 19.769], [1.075, 10.582, 23.953], [7.966, 4.744, 12.507], [9.25, 8.956, 18.625], [8.884, 5.116, 18.65], [7.197, 6.041, 18.474], [5.543, 7.445, 15.219], [6.569, 6.858, 16.588], [5.356, 1.448, 17.601], [3.66, 5.086, 13.247], [1.146, 6.194, 14.4], [0.677, 5.025, 12.107], [4.246, 1.133, 14.387], [2.3, 3.006, 14.877], [4.218, 9.528, 15.249], [8.503, 9.006, 14.69], [6.057, 3.437, 17.121], [1.635, 4.341, 18.707], [2.336, 2.169, 17.51], [3.873, 2.802, 14.154], [3.854, 6.0, 15.185], [6.264, 9.381, 13.162], [10.326, 0.504, 15.205], [7.704, 3.441, 18.464], [9.167, 5.799, 13.441], [9.622, 6.696, 19.215], [2.528, 2.033, 20.611], [10.502, 3.858, 14.675]]}, "run_times": ["melt and quench of 2 cells with the learned potential PET-MAD, 64 runs (170 atoms): 2,215 to 4,688 s each on 4 vCPUs (AMD EPYC, Intel Xeon).", "r²SCAN relaxation in VASP, 128 runs (170 atoms): 1,305 to 7,396 s each on 16 vCPUs (AMD EPYC, Intel Xeon).", "HSE06 single point in VASP, 4 runs (170 atoms): 1,923 to 3,424 s each on 16 vCPUs (AMD EPYC, Intel Xeon)."]}